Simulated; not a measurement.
{"formula": "Zr2CoGa2", "space_group": "C2/m", "property": "altermagnetism and spin splitting", "method": {"name": "r²SCAN", "program": "dft", "known_error": "Its classing of a given order agreed with a second analysis for all 137 antiferromagnets in our tests, so it is as sure as the calculated order and structure."}, "notes": ["In the calculated order, spins are opposed in half of the Co–Co pairs at 3.73 Å and in all at 3.93 Å. The real crystal's pattern can be another.", "The remaining notes are on the crystal's structure and ground state.", "r²SCAN puts the magnetic metals Cr, Fe and Co too low in energy beside many of their compounds, so one that has been made can seem unstable, most of all where that element is among its competing phases."], "caution": "The crystal's structure or ground state is in some doubt; see the notes after the results.", "values": {"is_altermagnet": false, "largest_spin_moment_within_a_sphere_μB": 1.03}, "structure": {"cell": {"a": 9.976, "b": 3.932, "c": 9.795, "beta": 115.97}, "sites": [["Zr", "4i", 0.0021, 0, 0.1746], ["Zr", "4i", 0.1877, 0, 0.622], ["Co", "4i", 0.2824, 0, 0.1736], ["Ga", "4i", 0.3488, 0, 0.9477], ["Ga", "4i", 0.468, 0, 0.6111]], "relaxed_in": "r²SCAN", "starting_structure": "a calculated one from the Alexandria database"}, "ground_state": {"method": "r²SCAN", "program": "dft", "energy_above_hull_meV_per_atom": 60, "magnetic_order": "antiferromagnetic"}, "notes_on_the_results": {"notes": ["It isn't an altermagnet, since a translation takes one spin's atoms to the other's, which makes the two spins' bands the same at every k-point. None of the orders that were searched is one.", "The remaining notes are on the crystal's structure and ground state.", "Only some starts reach its moments, and DFT often gives such a metal moments that the real one lacks, so this one's may not be real."]}}